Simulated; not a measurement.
{"formula": "Fe2O(SO4)2", "space_group": "C2/m", "property": "altermagnetism and spin splitting", "method": {"name": "r²SCAN+U (U = 2.5 eV on Fe)", "program": "dft", "known_error": "Its classing of a given order agreed with a second analysis for all 137 antiferromagnets in our tests, so it is as sure as the calculated order and structure."}, "notes": ["The remaining notes are on the crystal's structure and ground state.", "In our tests on oxides, the gap in r²SCAN with a U missed measured ones by 0.5 eV on average, and was about as often too wide as too narrow.", "r²SCAN+U can choose the wrong magnetic order, or give one to a crystal that really has none."], "values": {"is_altermagnet": false, "largest_spin_moment_within_a_sphere_μB": 3.98}, "structure": {"cell": {"a": 12.898, "b": 6.359, "c": 10.021, "beta": 130.91}, "sites": [["Fe", "4i", 0.0517, 0, 0.4056], ["Fe", "4i", 0.3009, 0, 0.8549], ["S", "4i", 0.1644, 0, 0.0314], ["S", "4i", 0.3922, 0, 0.6266], ["O", "4i", 0.0328, 0, 0.85], ["O", "4i", 0.1239, 0, 0.6474], ["O", "4i", 0.2423, 0, 0.4843], ["O", "4i", 0.2805, 0, 0.0326], ["O", "4i", 0.427, 0, 0.8022], ["O", "8j", 0.0471, 0.3155, 0.3866], ["O", "8j", 0.1745, 0.1864, 0.1262]], "relaxed_in": "r²SCAN+U (U = 2.5 eV on Fe)", "starting_structure": "a calculated one from the Materials Cloud three-dimensional crystals database, as copied in the data set Massive Atomic Diversity"}, "ground_state": {"method": "r²SCAN+U", "program": "dft", "energy_above_hull_meV_per_atom": 5, "magnetic_order": "antiferromagnetic"}, "notes_on_the_results": {"notes": ["In the calculated order, spins are parallel out to 2.94 Å, and opposed in all of the Fe1–Fe2 pairs at 3.41 Å and in all at 3.46 Å. An element's sites are numbered as they come in the structure. The real crystal's pattern can be another.", "It isn't an altermagnet, since a translation takes one spin's atoms to the other's, which makes the two spins' bands the same at every k-point. None of the orders that were searched is one."]}}